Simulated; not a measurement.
{"formula": "Rb3Pb2CoF9", "space_group": "P-3m1", "property": "effective masses", "method": {"name": "r²SCAN+U without spin–orbit coupling or phonons, as the bare bands' conductivity masses, averaged over each edge's carriers at 300 K", "program": "The DFT code and BoltzTraP2 26.3.1"}, "notes": ["A carrier's mass is the harmonic mean over directions.", "The distance to the next band is the least at one k-point, among the states within 0.1 eV of the edge.", "The masses are averaged over magnetic domains.", "Spin–orbit coupling on its heavy atoms can change the masses markedly.", "The moments are held in their order, which a real crystal may have lost at 300 K. Another order, even of nearly the same energy, can halve or double a heavy mass.", "These masses can depend strongly on the U, and with the same U two codes differed by a quarter in one of our tests. Real carriers in such a crystal may hop as small polarons, which are left out.", "The remaining notes are on the crystal's structure and ground state.", "In our tests on five chlorides and bromides, the gap in r²SCAN with a U was up to 1.5 eV too narrow. We have tested no fluoride, whose gap may be several eV too narrow.", "With spin–orbit coupling a gap in r²SCAN+U is usually too narrow, so it needn't be nearer the real one than the gap without.", "r²SCAN+U can choose the wrong magnetic order, or give one to a crystal that really has none."], "caution": "Some of these results are doubtful; see the notes after them.", "values": {"electron_mass_mₑ": 16, "electron_masses_by_direction_mₑ": {"in the ab plane": 17, "along c": 14}, "electron_density_of_states_mass_mₑ": 5.8, "effective_density_of_conduction_states_at_300_K_per_cm3": 3.5e+20, "distance_to_the_next_conduction_band_of_its_spin_eV": 0.22, "hole_mass_mₑ": 25, "hole_masses_by_direction_mₑ": {"in the ab plane": 37, "along c": 16}, "hole_density_of_states_mass_mₑ": 17, "effective_density_of_valence_states_at_300_K_per_cm3": 1.8e+21, "distance_to_the_next_valence_band_of_its_spin_eV": 0.0}, "structure": {"cell": {"a": 6.434, "c": 7.897}, "sites": [["Rb", "1a", 0, 0, 0], ["Rb", "2d", "1/3", "2/3", 0.3406], ["Pb", "2d", "1/3", "2/3", 0.8124], ["Co", "1b", 0, 0, 0.5], ["F", "3e", 0.5, 0, 0], ["F", "6i", 0.1503, 0.8497, 0.6482]], "relaxed_in": "r²SCAN+U (U = 2.3 eV on Co)", "starting_structure": "a calculated one from the Alexandria database"}, "ground_state": {"method": "r²SCAN+U", "program": "dft", "energy_above_hull_meV_per_atom": 44, "magnetic_order": "antiferromagnetic", "kind_of_order_is_decided_in_this_method": false}, "notes_on_the_results": {"notes": ["The magnetic cell is twice as large as the crystal's primitive cell. That folds the bands, so the next band can be the same one, brought from another wavevector.", "The remaining notes are on the crystal's structure and ground state.", "The magnetic order is undecided, since the lowest states are too close to rank with confidence.", "The ground state's band edges weren't searched for again with spin–orbit coupling, so its gap with that may be too wide."], "on_the_method": {"known_error": "We have no test on magnets or on bands as narrow as its electrons' and holes', whose masses depend strongly on the functional and the U, and whose real carriers often hop as small polarons."}}, "run_times": {"this_property": ["r²SCAN+U single point with band energies, 6 runs (30 atoms, 72 k-points, spin-polarised): from 34 s (bands at 1 k-point) to 6.0 min (bands at 320 k-points) on 16 vCPUs (Intel Xeon), summing to 16 min.", "BoltzTraP2, band interpolation and Boltzmann transport (30 atoms, 16 bands, 263 irreducible k-points): 6 s on 4 vCPUs (AMD EPYC).", "Together these used 4.3 vCPU-hours."]}}